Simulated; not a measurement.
{"formula": "Mn3V2O8", "space_group": "Cmce", "property": "Bader charges", "method": {"name": "r²SCAN+U (U = 1.7 eV on Mn and 1 eV on V), with Bader's analysis of the density", "program": "our DFT code", "known_error": "In our tests on over 100 crystals, our DFT code's and VASP's mean charges of an element differed by 0.01 e in the median, and by about 0.3 e at most, in perchlorates, where our DFT code's match a calculation with all the electrons."}, "notes": ["Sites are numbered by element in the order of the structure's list, and are given only where an element's atoms differ by 0.05 e or more.", "A Bader charge is not an oxidation state: in a salt it's usually smaller, and in an alloy it also counts how the atoms share the space.", "Our own script averages the atoms' charges, and gives any maximum of the density on a bond between two like atoms of a non-metal or metalloid to those atoms.", "The remaining notes are on the crystal's structure and ground state.", "A non-collinear magnetic order, of which none was calculated, may be lower.", "In our tests on oxides of divalent Mn or Ni, the gap in r²SCAN with a U was mostly too narrow, by up to 1.8 eV.", "r²SCAN+U can choose the wrong magnetic order, or give one to a crystal that really has none."], "caution": "The crystal's structure or ground state is in some doubt; see the notes after the results.", "structure": {"cell": {"a": 6.222, "b": 11.736, "c": 8.474}, "sites": [["Mn", "4a", 0, 0, 0], ["Mn", "8e", 0.25, 0.1365, 0.25], ["V", "8f", 0, 0.121, 0.6187], ["O", "8f", 0, 0.0018, 0.7499], ["O", "8f", 0, 0.2466, 0.7234], ["O", "16g", 0.2239, 0.1174, 0.5027]], "relaxed_in": "r²SCAN+U (U = 1.7 eV on Mn and 1 eV on V)", "starting_structure": "a measured one from the Crystallography Open Database"}, "values": {"mean_charges_e": {"Mn": 1.61, "V": 2.27, "O": -1.17}, "charges_of_unlike_sites_e": {"O1": -1.26, "O2": -1.16, "O3": -1.13}, "mean_basin_volumes_Å3": {"Mn": 9.5, "V": 7.5, "O": 13.9}}, "ground_state": {"method": "r²SCAN+U", "program": "our DFT code", "energy_above_hull_meV_per_atom": 0, "magnetic_order": "ferrimagnetic", "kind_of_order_is_decided_in_this_method": false}, "notes_on_the_results": {"notes": ["The remaining notes are on the crystal's structure and ground state.", "The magnetic order is undecided, since the lowest states are too close to rank with confidence.", "The gap depends on the order: in r²SCAN+U and on the same k-points, another state, with opposed spins and no net moment, has a gap that is 0.27 eV wider."]}, "run_times": {"this_property": ["Our DFT code, r²SCAN+U single point with Bader charges (26 atoms, 144 k-points, spin-polarised): 40 s on 16 vCPUs (AMD EPYC)."]}}